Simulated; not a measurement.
{"formula": "Tl2Sr3I8", "space_group": "C2/m", "property": "lattice thermal conductivity", "of": {"temperature_K": 300}, "method": {"name": "the phonons' Boltzmann equation with three-phonon, four-phonon and isotope scattering, and wave-like tunnelling between branches, on forces from r²SCAN+rVV10", "program": "The DFT code, phono3py 4.13 and FourPhonon 1.3, with our own scripts for the force constants", "known_error": "In our tests near 300 K, some in PBEsol, crystals that were too anharmonic for this method or had imaginary modes came out at 0.3 to 4 times the measured value."}, "notes": ["The crystal is taken as perfectly ordered, and any mixing of its elements on one kind of site, as in a solid solution, would usually lower the conductivity, and greatly if their masses differ widely.", "An element's sites are numbered in the order in which the structure lists them.", "Wavevectors q are in the reciprocal axes of the conventional cell.", "The vibrations are calculated without spin–orbit coupling, which can shift them with such heavy atoms.", "The remaining notes are on the crystal's structure and ground state.", "Without spin–orbit coupling, the gap in r²SCAN+rVV10 of a halide of Tl or Pb is typically about 10% too narrow.", "With spin–orbit coupling a gap in r²SCAN+rVV10 is usually too narrow, so it needn't be nearer the real one than the gap without."], "caution": "Some of these results are doubtful; see the notes after them.", "values": {"conductivity_W_per_m_K": null}, "structure": {"cell": {"a": 17.141, "b": 9.405, "c": 8.138, "beta": 108.31}, "sites": [["Tl", "4i", 0.2606, 0, 0.8394], ["Sr", "2a", 0, 0, 0], ["Sr", "4h", 0, 0.2598, 0.5], ["I", "4i", 0.112, 0, 0.4103], ["I", "4i", 0.379, 0, 0.5659], ["I", "8j", 0.1146, 0.2414, 0.9053]], "relaxed_in": "r²SCAN+rVV10", "starting_structure": "a calculated one from the Alexandria database"}, "ground_state": {"method": "r²SCAN+rVV10", "program": "dft", "energy_above_hull_meV_per_atom": 56, "magnetic_order": "none"}, "notes_on_the_results": {"notes": ["The conductivity isn't settled, since in displacements as large as thermal motion's at 300 K the cubic forces are 31.8% of the harmonic ones, and we trust force constants of the lattice at rest only up to 30%. Its phonons' widths are on average 6.8% of their frequencies. The fitted force constants give no imaginary phonon.", "The solution itself came to 0.27 W/(m K), as a mean over directions. That and the figures below may be far off, and count as no values. In our tests, crystals that were too anharmonic mostly came out at 0.4 to 0.9 times their measured conductivities, but CuI at 4 times. The force constants were fitted to the forces in 108 randomly displaced supercells, with Born charges found by perturbation theory with r²SCAN.", "By direction, the solution came to 0.25 W/(m K) along a, 0.28 along b and 0.29 along c.", "The heat capacity is 0.85 MJ/(m³ K). In displacements as large as classical thermal motion's, the cubic forces are 32% of the harmonic ones. The strongest bonds set that figure, which says little of a loosely held atom. Over all the modes, most of which carry little heat, the phonons' widths are on average 6.8% of their frequencies, and would be 4.5% without four-phonon scattering. Four-phonon collisions make 23% of the scattering of those that carry the heat.", "Half of the heat is carried by phonons below 15 cm⁻¹, and nine tenths below 77, in a spectrum that reaches 158 and whose widest gap runs from 94 to 115. Half is carried by free paths of over 4.8 nm, in modes that hold 1.9% of the heat capacity. Half is carried by phonons that are faster than 0.84 km/s, and half by those that live longer than 6.0 ps. These medians follow whichever modes still carry the heat, so more scattering can raise them.", "By frequency, in steps of 20 cm⁻¹ from zero, the shares of the heat are 59, 22, 6, 4, 1, 0 and 5%, with 3% above 140. By branch, counted from the lowest at each wavevector, the first 6 carry 19, 23, 18, 2, 3 and 4%, and the other 33 together 31%.", "These are the 8 modes with the largest shares of the heat on this mesh of 630 wavevectors, each with its number of equivalent wavevectors, its frequency, speed and lifetime, and their joint share: branch 3 at q = (0, 1/7, 0), ×2, 10 cm⁻¹, 1.8 km/s, 30 ps, 2.4%; branch 3 at q = (1/5, 0, 0), ×2, 9 cm⁻¹, 2.1 km/s, 25 ps, 2.1%; branch 3 at q = (1/5, 0, −1/9), ×2, 11 cm⁻¹, 2.0 km/s, 23 ps, 1.9%; branch 2 at q = (1/5, 1/7, 0), ×4, 7 cm⁻¹, 0.96 km/s, 53 ps, 1.9%; branch 3 at q = (1/5, 1/7, 0), ×4, 12 cm⁻¹, 1.8 km/s, 14 ps, 1.8%; branch 3 at q = (0, 1/7, 1/9), ×4, 14 cm⁻¹, 1.9 km/s, 11 ps, 1.5%; branch 1 at q = (0, 0, 1/9), ×2, 4 cm⁻¹, 0.88 km/s, 75 ps, 1.3%; branch 3 at q = (1/5, 1/7, −1/9), ×4, 13 cm⁻¹, 1.6 km/s, 13 ps, 1.2%. The modes nearest Γ also stand for the longer waves that the mesh misses, so their shares, and those of the lowest frequencies, depend on the mesh. The four-phonon rates are sampled at random, so the lifetime and share of a mode that is scattered mostly that way can be far off.", "It would be 22% higher without four-phonon scattering, the same with one isotope of each element, and 1% lower by relaxation times, which treat every collision as resisting the flow. Tunnelling between modes gives 35% of it, or 0.10 W/(m K), which is left out of the shares of the heat above. Our own correction for the longest sound waves, which phono3py's mesh samples poorly, gives 7% of the conductivity. In grains of 100 nm, whose walls scatter every phonon, it is 0.25 W/(m K), or 93% as much. That includes 0.10 W/(m K) of tunnelling, which was calculated again with the walls' scattering added to the modes' widths. Of the heat in those grains, tunnelling aside, half is carried below 18 cm⁻¹ and nine tenths below 89, and the lowest three branches carry 54%. With tunnelling, the conductivity within such a grain is 0.23 W/(m K) along a, 0.26 along b and 0.26 along c. Tunnelling isn't calculated again for the mean values without four-phonon scattering and with one isotope of each element, but is held at 0.10 W/(m K).", "By the fitted force constants, the lowest optical mode at Γ is 22 cm⁻¹, with 77% of its kinetic energy on I (54% on I2 and 13% on I1), 12% on Tl and 11% on Sr; and the lowest mode of the waves that double the cell, at q = (1/2, 1/2, 1/2), is 9 cm⁻¹, with 69% of its kinetic energy on I (38% on I3 and 27% on I2), 17% on Tl and 14% on Sr. Under 40 cm⁻¹ the fit can be off by tens of cm⁻¹, and can hide a weak instability. A mode can be low because its atoms are heavy, so these shares needn't show which atom is held most loosely.", "At 300 K its phonons are strongly damped. Heat then also shifts their frequencies, which is left out, and can change the value by a third or more.", "In its harmonic spectrum, by frozen waves, a mode at Γ or on the zone's boundary is too soft, beside the calculation's noise, to be sure of its frequency or that it's real."]}, "run_times": {"this_property": ["Drawing of randomly displaced supercells: 1 s on 4 vCPUs (AMD EPYC).", "r²SCAN+rVV10 single point, 106 runs: from 13 s (39 atoms, 4 k-points) to 62 s (65 atoms, 4 k-points) on 16 vCPUs (Intel Xeon), summing to 41 min.", "r²SCAN+rVV10 single point, 6 runs (39 atoms, 2 k-points): 33 to 38 s each on 4 vCPUs (Intel Xeon), summing to 3.6 min.", "r²SCAN DFPT permittivity and Born charges with their ground state (13 atoms, 24 k-points, further k-points of its own for the field's response): 29 s on 16 vCPUs (Intel Xeon).", "phono3py and FourPhonon, phonon Boltzmann transport with three-phonon scattering and randomly sampled four-phonon processes, after a fit of force constants to given forces (13 atoms, 630 three-phonon q-points): 6.1 min on 16 vCPUs (AMD EPYC).", "Together these used 13 vCPU-hours."]}}